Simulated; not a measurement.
{"series": "XPS lines: O in place of N, in a stack of amorphous Al₂O₃ between TiN(001) electrodes with 5.2 more O per nm², by its depth", "what_changes": "its depth. The atom with the hole differs too, as each member says", "about": "These values are gathered from the members' own records, and the series may have further members that aren't given here. A pair of members is compared in the methods that have both. The methods disagree on it if two put it in opposite orders, each by more than any stated margin, and it's otherwise too close to tell if one is within that margin. Signs are counted likewise. A percentage is null where the mean size is within the margin. Agreement between methods doesn't show that they're right.", "quantities": [{"quantity": "the added atom's O 1s binding energy from the Fermi level, in eV", "methods_and_checks": ["XPS binding energies by ΔSCF in VASP 6.6.1, with plane waves to 420 eV and PAW potentials, in the meta-GGA r²SCAN, the meta-GGA LAK and the GGA PBEsol, each self-consistent. A binding energy is the total energy with one core electron taken from one atom, less the ground state's, with the atoms held. The valence electrons relax about the hole. The hole is spherical and has no spin, and the other core electrons are frozen, so there are no multiplets, spin–orbit splittings, satellites or widths. The structures were relaxed beforehand in our DFT code's r²SCAN. The runs have the one k-point (¼, ¼, 0), 0.2 eV of Gaussian smearing and no spin. The electron goes to the Fermi level, so the cell stays neutral. The hole's periodic images are removed by this study's own model of a Gaussian charge between grounded plates, with the oxide's calculated optical permittivity. The metal's electrons screen the hole, partly on its own atom, whose gain is counted in the bands within about 1 eV of the Fermi level. Holes are made only in the metal and within about 5.5 Å of it, since in so small a cell a further one and its images can pull the oxide's conduction band down to the Fermi level. The defect has the lowest form that a search found near its site, from starts that were built by rule or proposed by learned potentials. It's named as it was built, and its bonds show what it became. Only a few of the added and near atoms have a hole. Most near ones were picked for a bond to an added atom or for the largest change of their potential in our DFT code, so they aren't typical. The Fermi level sets its charge. Its own images are removed by that model too, with the static permittivity and a charge that is fitted to the far atoms' levels. Each binding energy is calculated as a difference from the same line in a gas, and put on an absolute scale by the measured O 1s at 539.9 eV in H₂O (as given in Huang, J. Chem. Theory Comput., 20, 7990, 2024). A shift uses no measured value. Against measurements, this study's HSE06 values (r²SCAN's at metals) were off on average by 0.32 eV (28.4%) in 55 shifts of atoms at interfaces or defects (with the right sign in 50 of the 51 of 0.3 eV or more), 0.33 eV (12.1%) in 16 shifts between layers (with the right sign in 16 of the 16 of 0.3 eV or more) and 0.42 eV (42% of a typical shift of 1 eV) in 38 lines counted from another element's or from a metal's Fermi level. Our marks are 25% with nine right signs in ten for each of the first two groups, and 0.5 eV for the third. By those, the first misses. Without GeO₂'s values, whose miss led us to change Ge's PAW file, the first group was 0.29 eV (26.6%) off, and the first misses. 49 more measured values have no calculated one. A measured peak's assignment to a bonding is itself often inferred, and some were measured on another shell, as Ga's and Ge's 3d. Of the shifts in the first two groups, O's 12 were 0.50 eV (32.1%) off. As a test of the frozen core, HSE06's shifts between gas molecules were set against all-electron ΔSCF in PySCF: O 1s was, on average over 15 shifts, 0.02 eV (1%) off. Each value is one atom's, in one small model, and atoms of one bonding differ by a few tenths of an eV in a glass. The core is frozen but for the hole."], "members": [{"member": "O in place of N (built at N63), 4.3 Å into the electrode from the electrode's outer plane at interface 1: O313, added, with bonds to six Ti", "r²SCAN": 531.56, "LAK": 531.57, "PBEsol": 531.57}, {"member": "O in place of N (built at N121), in the electrode's outer plane at interface 1: O313, added, with bonds to five Ti", "r²SCAN": 530.6, "LAK": 530.62, "PBEsol": 530.67}], "agreement": {"margin": 0.1, "all methods": {"on_each_member's_sign": {"agree": 2, "disagree": 0}, "on_each_pair's_order": {"agree": 1, "disagree": 0}}, "LAK against r²SCAN": {"on_each_member's_sign": {"agree": 2, "disagree": 0}, "on_each_pair's_order": {"agree": 1, "disagree": 0}, "mean_difference": 0.015, "mean_absolute_difference_as_percent_of_the_mean_size": 0.0, "mean_absolute_difference_in_changes_between_members_as_percent_of_their_mean_size": 1.0}, "PBEsol against r²SCAN": {"on_each_member's_sign": {"agree": 2, "disagree": 0}, "on_each_pair's_order": {"agree": 1, "disagree": 0}, "mean_difference": 0.04, "mean_absolute_difference_as_percent_of_the_mean_size": 0.0, "mean_absolute_difference_in_changes_between_members_as_percent_of_their_mean_size": 6.2}}}, {"quantity": "the change that the defect makes in an atom's Ti 2p binding energy, in eV", "methods_and_checks": ["XPS binding energies by ΔSCF in VASP 6.6.1, with plane waves to 420 eV and PAW potentials, in the meta-GGA r²SCAN, the meta-GGA LAK and the GGA PBEsol, each self-consistent. A binding energy is the total energy with one core electron taken from one atom, less the ground state's, with the atoms held. The valence electrons relax about the hole. The hole is spherical and has no spin, and the other core electrons are frozen, so there are no multiplets, spin–orbit splittings, satellites or widths. The structures were relaxed beforehand in our DFT code's r²SCAN. The runs have the one k-point (¼, ¼, 0), 0.2 eV of Gaussian smearing and no spin. The electron goes to the Fermi level, so the cell stays neutral. The hole's periodic images are removed by this study's own model of a Gaussian charge between grounded plates, with the oxide's calculated optical permittivity. The metal's electrons screen the hole, partly on its own atom, whose gain is counted in the bands within about 1 eV of the Fermi level. Holes are made only in the metal and within about 5.5 Å of it, since in so small a cell a further one and its images can pull the oxide's conduction band down to the Fermi level. The defect has the lowest form that a search found near its site, from starts that were built by rule or proposed by learned potentials. It's named as it was built, and its bonds show what it became. Only a few of the added and near atoms have a hole. Most near ones were picked for a bond to an added atom or for the largest change of their potential in our DFT code, so they aren't typical. The Fermi level sets its charge. Its own images are removed by that model too, with the static permittivity and a charge that is fitted to the far atoms' levels. Each binding energy is calculated as a difference from the same line in a gas, and put on an absolute scale by the measured Ti 2p₃/₂ at 465.4 eV in TiCl₄ (as given in Kahk, Faraday Discuss., 236, 364, 2022). A shift uses no measured value. Against measurements, this study's HSE06 values (r²SCAN's at metals) were off on average by 0.32 eV (28.4%) in 55 shifts of atoms at interfaces or defects (with the right sign in 50 of the 51 of 0.3 eV or more), 0.33 eV (12.1%) in 16 shifts between layers (with the right sign in 16 of the 16 of 0.3 eV or more) and 0.42 eV (42% of a typical shift of 1 eV) in 38 lines counted from another element's or from a metal's Fermi level. Our marks are 25% with nine right signs in ten for each of the first two groups, and 0.5 eV for the third. By those, the first misses. Without GeO₂'s values, whose miss led us to change Ge's PAW file, the first group was 0.29 eV (26.6%) off, and the first misses. 49 more measured values have no calculated one. A measured peak's assignment to a bonding is itself often inferred, and some were measured on another shell, as Ga's and Ge's 3d. As a test of the frozen core, HSE06's shifts between gas molecules were set against all-electron ΔSCF in PySCF: Ti 2p was, in one shift, 0.29 eV (7%) too large. Each value is one atom's, in one small model, and atoms of one bonding differ by a few tenths of an eV in a glass. The core is frozen but for the hole."], "members": [{"member": "O in place of N (built at N63), 4.3 Å into the electrode from the electrode's outer plane at interface 1: Ti45, bonded to the added O, with bonds to five N and one O", "r²SCAN": 0.11, "LAK": 0.11, "PBEsol": 0.09}, {"member": "O in place of N (built at N121), in the electrode's outer plane at interface 1: Ti125, bonded to the added O, with bonds to four N and two O", "r²SCAN": 0.01, "LAK": 0.0, "PBEsol": 0.02}], "agreement": {"margin": 0.1, "all methods": {"on_each_member's_sign": {"agree": 0, "disagree": 0, "too_close_to_tell": 2}, "on_each_pair's_order": {"agree": 0, "disagree": 0, "too_close_to_tell": 1}}, "LAK against r²SCAN": {"on_each_member's_sign": {"agree": 1, "disagree": 0, "too_close_to_tell": 1}, "on_each_pair's_order": {"agree": 0, "disagree": 0, "too_close_to_tell": 1}, "mean_difference": -0.005, "mean_absolute_difference_as_percent_of_the_mean_size": null, "mean_absolute_difference_in_changes_between_members_as_percent_of_their_mean_size": null}, "PBEsol against r²SCAN": {"on_each_member's_sign": {"agree": 0, "disagree": 0, "too_close_to_tell": 2}, "on_each_pair's_order": {"agree": 0, "disagree": 0, "too_close_to_tell": 1}, "mean_difference": -0.005, "mean_absolute_difference_as_percent_of_the_mean_size": null, "mean_absolute_difference_in_changes_between_members_as_percent_of_their_mean_size": null}}}]}